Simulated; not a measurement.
{"formula": "K3Ca2SbO6", "space_group": "C2/m", "property": "spin–orbit splittings at the band edges", "method": {"name": "r²SCAN with spin–orbit coupling", "program": "dft", "known_error": "In our tests on 11 semiconductors with no atom heavier than tellurium, r²SCAN's split-off energies were typically 5% under the measured ones (in Carrier and Wei, arXiv:cond-mat/0403409), while its gaps are usually too narrow, and its spin splittings have had only one test against measurement (Sakano et al., arXiv:1205.3005)."}, "notes": ["The bands, and so the gap, were made self-consistent with spin–orbit coupling, with no atom moved.", "The crystal has an inversion, which with time reversal keeps every level twofold, so no band's spins are split.", "Coordinates of k are in the reciprocal axes of the conventional cell.", "The remaining notes are on the crystal's structure and ground state.", "The gap in r²SCAN is typically 20 to 30% too narrow, by our tests."], "values": {"r²SCAN_gap_without_the_coupling_eV": 3.48, "r²SCAN_gap_with_the_coupling_eV": 3.48, "valence_top_at": "near k = (0.11, 1, 0.33)", "conduction_bottom_at": "Γ", "valence_spin_splitting_meV": 0, "valence_spin_splitting_coefficient_α_eV_Å": 0, "conduction_spin_splitting_meV": 0, "conduction_spin_splitting_coefficient_α_eV_Å": 0}, "structure": {"cell": {"a": 5.857, "b": 10.13, "c": 6.421, "beta": 107.82}, "sites": [["K", "2a", 0, 0, 0], ["K", "4g", 0, 0.3291, 0], ["Ca", "4h", 0, 0.1664, 0.5], ["Sb", "2d", 0, 0.5, 0.5], ["O", "4i", 0.2728, 0, 0.6854], ["O", "8j", 0.207, 0.3548, 0.6846]], "relaxed_in": "r²SCAN", "starting_structure": "a calculated one from the Alexandria database"}, "ground_state": {"method": "r²SCAN", "program": "dft", "energy_above_hull_meV_per_atom": 0, "magnetic_order": "none"}, "notes_on_the_results": {"notes": ["Without the coupling, neither edge is a threefold level that lies clear of the other bands, so no split-off energy is given."]}, "run_times": {"this_property": ["r²SCAN+SOC single point with band energies (12 atoms, 60 k-points, with a search for the band edges over many further k-points): 18 s on 16 vCPUs (Intel Xeon)."]}}